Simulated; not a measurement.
{"material": "amorphous Ta₇₁Hf₁₇Zr₁₂ oxide", "family": "amorphous high-κ oxides", "design": {"base": "Ta", "second": "Zr", "second_percent": 12, "third": "Hf", "third_percent": 17, "fourth": null, "fourth_percent": 0, "nitrogen": 0}, "nominal_atomic_percent": {"Hf": 5.07, "O": 70.19, "Ta": 21.16, "Zr": 3.58}, "method": "The learned potential PET-MAD-S 1.6 cooled 6 melts of about 100 atoms (starting temperature 4300 to 4500 K) at 95 to 99 K/ps, with its pressure corrected to DFT's, to 45% of their starting temperature, and then to 300 K in a few ps. r²SCAN+rVV10 then relaxed each glass's atoms and volume at 0 K. Springs kept the hot anions from pairing. So fast a quench leaves more disorder than a real glass has, and the composition may really crystallise or unmix. VASP then calculated the cells in r²SCAN+rVV10 at one k-point, without spin. A cell counts as relaxed if no force is over 0.15 eV/Å. A learned potential proposes how the ions follow a strain or a field, and directions in which it slides are pinned. That can leave one cell's modulus a fifth too high. The moduli are Voigt's averages, an upper bound. Neighbours are counted within 1.32 times the cation's usual distance to its three nearest anions, and their means are over the cations. The mean bond length averages each kind of bond's median. The formation energy is from the elements' crystals and molecules, whose runs had their own cutoff and k-meshes, with no correction. The electrons' responses are plain r²SCAN's. The spectrum is of independent electrons on a finer mesh, with the empty bands raised by HSE06's shift. Tauc's line is fitted where α is 30,000 to 200,000 per cm, and no gap is given where it ends well below the cells' lowest transitions. The index is at 633 nm, from ε∞ in a finite field, with that spectrum's dispersion.", "check_against_measurements": {"summary": "Against measurements on dense films and bulk glasses of oxides and oxynitrides, this method's mean error, and its root-mean-square error in a change, were: density 1% low and 5% (45 cases); Young's modulus 18% low and 21% (29 cases); index 1% high and 3% (34 cases); dielectric constant κ 3% low and 37% (76 cases); Tauc gap 13% low and 23% (31 cases, and 1 with no value). Over amorphous materials of all sorts, they were 1% high and 2% for 50 bond lengths, and 1% high and 13% for 53 coordination numbers. No formation energy or thermal conductivity was compared.", "properties": {"density": {"bar": "met", "least_change_taken_as_resolved": "12%"}, "Young's modulus": {"bar": "missed, with an error in a change of 21% (23% among films), against a bar of 11% and 64% for predicting no change", "least_change_taken_as_resolved": "26%"}, "refractive index": {"bar": "missed, with an error in a change of 4.1% among films, against a bar of 3.5% and 19% for predicting no change", "least_change_taken_as_resolved": "7%"}, "dielectric constant κ": {"bar": "missed, with an error in a change of 37% (45% among films), against a bar of 15% and 90% for predicting no change", "least_change_taken_as_resolved": "57%"}, "Tauc gap": {"bar": "missed, with an error in a change of 23%, against a bar of 9% and 39% for predicting no change", "least_change_taken_as_resolved": "26%"}, "mean bond length": {"bar": "missed, with an error in a change of 2.7% among films, against a bar of 2% and 22% for predicting no change", "least_change_taken_as_resolved": "4%"}, "mean coordination number": {"bar": "missed, with an error in a change of 13% (15% among films), against a bar of 10% and 69% for predicting no change", "least_change_taken_as_resolved": "17%"}}}, "density_g_per_cm3": {"mean": 7.662, "standard_error": 0.094, "cells": 6}, "youngs_modulus_gpa": {"mean": 101.884, "standard_error": 3.31, "cells": 6}, "refractive_index": {"mean": 2.116, "standard_error": 0.017, "cells": 4}, "static_dielectric_constant": {"mean": 19.091, "standard_error": 1.177, "cells": 4}, "tauc_gap_ev": {"mean": 4.765, "standard_error": 0.065, "cells": 4}, "mean_coordination": {"mean": 5.843, "standard_error": 0.048, "cells": 6}, "mean_bond_length_angstrom": {"mean": 2.009, "standard_error": 0.006, "cells": 6}, "formation_energy_ev_per_atom": {"mean": -3.201, "standard_error": 0.007, "cells": 6}, "reuss_lower_bound_on_youngs_modulus_gpa": 83.324, "neighbours": {"Hf": {"O": {"number": 6.3, "median_distance_angstrom": 2.093}}, "O": {"Hf": {"number": 0.451, "median_distance_angstrom": 2.093}, "Ta": {"number": 1.702, "median_distance_angstrom": 1.964}, "Zr": {"number": 0.329, "median_distance_angstrom": 2.124}}, "Ta": {"O": {"number": 5.659, "median_distance_angstrom": 1.964}}, "Zr": {"O": {"number": 6.273, "median_distance_angstrom": 2.124}}}, "spectrum": {"note": "Near and below the gap it includes the defect states that so fast a quench leaves.", "photon_energy_ev": [3.8, 4.3, 4.8, 5.3, 5.8, 6.3, 6.8, 7.3, 7.8], "epsilon_2": [0.0, 0.0, 0.034, 0.736, 2.583, 4.486, 5.49, 5.622, 5.187]}, "notes_on_the_results": {"remarks": ["HSE06's highest filled and lowest empty levels at Γ, which may be a defect's, lie 4.64, 4.82, 4.87, 4.81 eV apart in the cells. It puts the six levels on each side of the gap 1.07 eV further apart, on average, than r²SCAN does.", "Tauc's line is fitted to the cells' mean r²SCAN spectrum of independent electrons, raised by that much, where α is 30,000 to 200,000 cm⁻¹. α first reaches 10,000 cm⁻¹ at 4.95 eV and 100,000 cm⁻¹ at 5.40 eV.", "The cells' own indices are 2.078, 2.160, 2.104, 2.123, and those cells' mean density is 7.696 g/cm³."]}, "run_times": ["melt and quench on the learned potential PET-MAD-S 1.6 (with VASP's single points, to correct its pressure), 6 runs (97 to 104 atoms): 3,038 to 7,192 s each on 4 vCPUs (AMD EPYC, Intel Xeon).", "r²SCAN+rVV10 relaxation in VASP, 6 runs (97 to 104 atoms): 301 to 850 s each on 16 vCPUs (AMD EPYC, Intel Xeon).", "r²SCAN response to a field in VASP, 4 runs (97 to 104 atoms): 1,135 to 2,015 s each on 16 vCPUs (AMD EPYC, Intel Xeon).", "r²SCAN+rVV10 force constants in VASP, 4 runs (97 to 104 atoms): 479 to 1,163 s each on 16 vCPUs (AMD EPYC, Intel Xeon).", "r²SCAN+rVV10 elastic constants in VASP, 6 runs (97 to 104 atoms): 970 to 2,583 s each on 16 vCPUs (AMD EPYC, Intel Xeon).", "HSE06 levels in VASP, 4 runs (97 to 104 atoms): 310 to 624 s each on 16 vCPUs (AMD EPYC).", "r²SCAN optical spectrum in VASP, 4 runs (97 to 104 atoms): 730 to 1,381 s each on 16 vCPUs (AMD EPYC)."]}